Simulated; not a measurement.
{"material": "amorphous SiO₂/largely crystalline HfO₂ with an oxide layer of 75% Th and 25% Mg", "family": "dipole layers between amorphous silica and largely crystalline hafnia", "design": {"dopant": "Th", "codopant": "Mg", "share": 25}, "added_cations_1e14_per_cm2": {"Mg": 1.81, "Th": 5.44}, "method": "Learned potentials made this structure. NEP89 quenched the two films, and PET-MAD relaxed them, and then, with every mass set to 25 u, melted the middle of the stack at 5000 K, held it at 3200 K for 4.5 ps, cooled it to 1400 K in 9 ps and then to 100 K, and relaxed it. r²SCAN at 500 eV (PAW, Γ point, dipole correction) then relaxed it for up to 12 steps, towards 0.12 eV/Å. Atoms tagged 0 stayed where the potentials put them, and those tagged 2 moved as one body. The undoped stacks' and crystalline oxides' values were calculated beforehand in the DFT code, with the same PAW files. A threshold shift is the vacuum step of a blank, which is the same stack with a layer of HfO₂, less this stack's.", "check_against_measurements": "This method missed its check: for six elements, differences between mean shifts were 0.32 V off, where 0.25 was allowed and predicting no change gives 0.44. That supports a large change's direction, and not its size. The other quantities are unchecked. No measured shift was compared for Th.", "limits": "There is no silicon channel, gate metal or fixed charge, and the layer was put at the interface by hand. The potentials have no explicit long-range electrostatics. PET-MAD's energies favour large dipoles more than r²SCAN's do, so it probably exaggerates differences between layers. The slab's free faces can set its gap. The melt's height is fixed by an assumed volume for each oxide, which the added thickness mostly repeats.", "note": "This is one small glass. Its step scatters from glass to glass by 0.6 to 1.2 V, depending on the layer, so only the mean of many is a prediction. A state's shares are as the DFT code divides it among the atoms, and another division would give other shares.", "zero_of_the_shifts": "The blank only adds HfO₂ to HfO₂, which should shift nothing, yet its vacuum step lies 0.26 ± 0.05 V from that of the stack with no layer, for an unknown cause. So the zero of these shifts is unsure by about that much, and those from the blank were mostly more negative than the measured ones.", "threshold_shift_of_all_cells_V": {"mean": -0.426, "standard_error": 0.066, "cells": 126, "mean_from_the_stack_with_no_layer": -0.151}, "r2SCAN": {"vacuum_step_hafnia_less_silica_eV": -0.185, "slab_gap_eV": 3.703, "highest_filled_state_shares": {"O": 0.95, "Si": 0.0, "Hf": 0.05, "Mg": 0.0, "Th": 0.0}, "lowest_empty_state_shares": {"O": 0.41, "Si": 0.03, "Hf": 0.05, "Mg": 0.01, "Th": 0.49}, "threshold_shift_V": -1.739, "largest_force_left_eV_per_angstrom": 0.104, "dopants": {"Mg": {"effective_coordination_number": 3.92, "oxygen_bond_angstrom": 2.01, "share_of_its_oxygens_on_Si": 1.0, "share_of_its_oxygens_on_Hf": 0.0}, "Th": {"effective_coordination_number": 5.48, "oxygen_bond_angstrom": 2.341, "share_of_its_oxygens_on_Si": 0.58, "share_of_its_oxygens_on_Hf": 0.55}}, "Si_O_Si_bridges": 38, "oxygens_on_one_Si": 20, "O_O_bonds": 0}, "structure_from_the_learned_potentials": {"cell_angstrom": [10.5, 10.5, 29.0], "elements": "O O O O O Si O Si O O O O Si O Si O Si O Si O O O O Si O Si Si Si O Si O O O Si O Si Si O Si Si O O Si O O Si O Si O O O O O O O Si Si O O O O Si O O O O O O Si O O Si O O O O Hf O Hf Hf Hf Hf O O O O O O O Hf O O O O O O Hf O Hf Hf O O O O O O Hf O O O O Hf O Hf O O O Hf O Hf O O O O Hf O O O O O Hf Hf Hf O O Hf Hf O O Hf O Hf Hf Hf Mg O O O Th O O O Mg Th O O Th O O Th Th O Th O O O", "tags": "1110100010101001100111111110100100011111110100100011001110100000010000101121112222212122212111212212111121221121212122222211221222121111121121121111111111111111111111", "positions_angstrom": [[8.024, 4.56, 12.248], [2.521, 7.768, 9.847], [5.262, 8.462, 13.873], [7.817, 4.798, 7.897], [2.642, 8.468, 14.413], [1.522, 1.25, 6.146], [5.402, 3.393, 7.64], [4.64, 0.647, 6.277], [7.905, 1.873, 13.803], [2.52, 8.545, 5.326], [4.199, 4.702, 9.678], [1.077, 5.396, 6.627], [4.913, 0.031, 9.326], [9.558, 6.74, 7.858], [8.636, 4.002, 6.741], [9.672, 0.861, 9.303], [3.881, 9.255, 13.732], [3.071, 0.876, 6.032], [10.462, 2.067, 8.5], [3.419, 9.28, 12.143], [2.409, 6.597, 16.376], [7.66, 7.002, 9.538], [5.549, 2.158, 15.122], [9.387, 4.931, 11.505], [0.31, 9.376, 11.024], [1.606, 7.558, 15.316], [4.153, 1.391, 15.425], [1.106, 8.886, 6.044], [10.389, 2.49, 14.23], [4.436, 5.568, 5.645], [0.708, 10.421, 5.583], [0.667, 2.97, 9.636], [4.964, 9.688, 5.644], [10.241, 6.297, 6.439], [1.336, 2.779, 5.541], [6.647, 7.725, 13.393], [3.668, 4.919, 11.211], [9.476, 1.015, 11.896], [9.426, 1.32, 13.512], [9.611, 10.447, 10.684], [3.647, 6.446, 11.763], [9.365, 4.951, 9.909], [2.011, 4.146, 6.173], [8.26, 9.507, 10.476], [1.316, 8.785, 7.67], [4.153, 4.334, 8.125], [5.046, 0.935, 10.604], [5.995, 3.208, 6.116], [0.04, 7.7, 5.661], [4.352, 5.691, 7.266], [7.972, 8.386, 13.94], [0.515, 8.43, 16.053], [7.597, 3.036, 6.01], [9.241, 5.176, 5.771], [3.283, 10.097, 9.359], [1.2, 3.18, 11.146], [7.168, 8.362, 10.29], [9.753, 3.099, 7.482], [6.459, 7.843, 11.701], [5.626, 4.54, 5.251], [3.855, 8.33, 7.565], [4.02, 8.399, 5.935], [4.667, 7.1, 5.199], [5.421, 1.825, 5.512], [1.115, 1.322, 7.691], [5.762, 9.039, 9.606], [2.792, 3.655, 7.526], [5.012, 0.698, 7.862], [2.661, 8.774, 8.587], [3.067, 4.83, 5.131], [4.576, 3.992, 12.159], [8.626, 5.834, 8.827], [5.942, 0.49, 20.21], [5.47, 3.097, 19.688], [2.242, 2.023, 23.868], [1.177, 4.193, 15.758], [5.816, 6.914, 18.67], [7.775, 7.672, 19.154], [7.492, 8.42, 23.441], [2.24, 5.834, 22.345], [0.491, 8.421, 23.443], [0.492, 3.17, 23.443], [7.492, 6.947, 22.053], [3.062, 2.6, 15.231], [0.491, 9.672, 21.858], [2.208, 3.188, 20.101], [0.492, 1.699, 22.053], [5.743, 7.275, 23.867], [0.492, 4.422, 21.86], [6.887, 5.742, 16.002], [9.239, 9.714, 23.814], [7.033, 0.008, 15.69], [5.417, 8.756, 19.23], [10.415, 3.775, 12.019], [9.24, 2.023, 23.866], [0.097, 7.832, 18.95], [3.992, 8.42, 23.444], [7.49, 1.698, 22.052], [9.209, 1.43, 18.552], [5.741, 5.834, 22.345], [9.949, 10.481, 14.266], [1.953, 1.933, 11.721], [7.263, 5.273, 18.07], [3.984, 5.961, 18.268], [2.241, 7.274, 23.869], [9.115, 2.897, 19.996], [5.74, 0.585, 22.342], [9.241, 7.273, 23.868], [9.29, 0.093, 20.207], [0.263, 2.761, 18.041], [3.989, 4.42, 21.862], [0.713, 9.645, 19.671], [7.491, 9.671, 21.857], [3.243, 4.564, 16.237], [3.989, 9.67, 21.86], [6.214, 7.387, 16.755], [2.239, 9.715, 23.817], [2.241, 0.585, 22.343], [0.492, 6.948, 22.054], [9.241, 0.585, 22.342], [5.741, 2.024, 23.868], [5.741, 4.466, 23.819], [8.03, 10.237, 18.068], [9.306, 1.319, 16.392], [7.491, 3.17, 23.443], [3.992, 1.698, 22.054], [5.796, 5.597, 20.23], [3.991, 6.946, 22.057], [7.489, 4.421, 21.86], [2.238, 4.465, 23.82], [7.261, 3.913, 19.692], [9.242, 5.834, 22.344], [7.342, 9.558, 19.755], [0.411, 0.182, 18.029], [2.224, 5.788, 20.193], [0.45, 3.986, 19.749], [3.837, 4.242, 19.687], [9.241, 4.463, 23.816], [2.171, 0.444, 20.241], [7.406, 1.878, 16.013], [5.742, 9.716, 23.816], [2.018, 6.843, 18.514], [9.225, 6.43, 18.399], [3.991, 3.169, 23.444], [4.419, 7.999, 10.928], [8.952, 6.281, 16.224], [7.85, 3.971, 15.272], [3.824, 0.69, 16.848], [1.358, 7.603, 11.872], [7.516, 2.508, 17.964], [10.005, 6.344, 11.998], [1.002, 6.611, 14.11], [3.282, 0.677, 11.401], [4.04, 0.091, 19.153], [6.642, 6.175, 13.917], [2.527, 8.732, 18.956], [1.039, 1.795, 16.24], [2.084, 4.571, 11.187], [5.118, 4.772, 15.537], [8.812, 9.316, 15.85], [10.015, 4.807, 14.592], [0.52, 5.406, 18.215], [6.312, 3.717, 13.428], [3.919, 0.303, 14.195], [9.189, 5.434, 20.117], [3.295, 3.505, 17.786]]}, "structure_after_r2SCAN": {"cell_angstrom": [10.5, 10.5, 29.0], "elements": "O O O O O Si O Si O O O O Si O Si O Si O Si O O O O Si O Si Si Si O Si O O O Si O Si Si O Si Si O O Si O O Si O Si O O O O O O O Si Si O O O O Si O O O O O O Si O O Si O O O O Hf O Hf Hf Hf Hf O O O O O O O Hf O O O O O O Hf O Hf Hf O O O O O O Hf O O O O Hf O Hf O O O Hf O Hf O O O O Hf O O O O O Hf Hf Hf O O Hf Hf O O Hf O Hf Hf Hf Mg O O O Th O O O Mg Th O O Th O O Th Th O Th O O O", "tags": "1110100010101001100111111110100100011111110100100011001110100000010000101121112222212122212111212212111121221121212122222211221222121111121121121111111111111111111111", "positions_angstrom": [[8.037, 4.533, 12.221], [2.538, 7.711, 9.79], [5.218, 8.394, 13.805], [7.817, 4.798, 7.897], [2.598, 8.406, 14.315], [1.522, 1.25, 6.146], [5.402, 3.393, 7.64], [4.64, 0.647, 6.277], [7.854, 1.727, 13.669], [2.52, 8.545, 5.326], [4.22, 4.709, 9.67], [1.077, 5.396, 6.627], [4.863, 0.036, 9.334], [9.558, 6.74, 7.858], [8.636, 4.002, 6.741], [9.617, 0.846, 9.21], [3.838, 9.154, 13.602], [3.071, 0.876, 6.032], [10.462, 2.067, 8.5], [3.393, 9.193, 12.025], [2.342, 6.478, 16.251], [7.647, 6.998, 9.505], [5.482, 1.999, 14.974], [9.378, 4.944, 11.466], [0.285, 9.364, 10.88], [1.568, 7.455, 15.195], [4.052, 1.296, 15.223], [1.106, 8.886, 6.044], [10.322, 2.363, 14.167], [4.436, 5.568, 5.645], [0.708, 10.421, 5.583], [0.645, 2.923, 9.67], [4.964, 9.688, 5.644], [10.241, 6.297, 6.439], [1.336, 2.779, 5.541], [6.559, 7.596, 13.301], [3.642, 4.887, 11.196], [9.488, 1.027, 11.778], [9.39, 1.204, 13.409], [9.585, 10.43, 10.587], [3.653, 6.401, 11.751], [9.358, 4.898, 9.868], [2.011, 4.146, 6.173], [8.213, 9.505, 10.446], [1.316, 8.785, 7.67], [4.153, 4.334, 8.125], [5.02, 0.93, 10.618], [5.995, 3.208, 6.116], [0.04, 7.7, 5.661], [4.352, 5.691, 7.266], [7.917, 8.182, 13.845], [0.488, 8.334, 15.939], [7.597, 3.036, 6.01], [9.241, 5.176, 5.771], [3.253, 10.097, 9.327], [1.195, 3.172, 11.166], [7.128, 8.357, 10.253], [9.753, 3.099, 7.482], [6.397, 7.775, 11.624], [5.626, 4.54, 5.251], [3.855, 8.33, 7.565], [4.02, 8.399, 5.935], [4.667, 7.1, 5.199], [5.421, 1.825, 5.512], [1.115, 1.322, 7.691], [5.729, 9.043, 9.577], [2.792, 3.655, 7.526], [5.012, 0.698, 7.862], [2.661, 8.774, 8.587], [3.067, 4.83, 5.131], [4.485, 3.877, 12.112], [8.626, 5.834, 8.827], [5.779, 0.235, 20.041], [5.3, 2.838, 19.513], [2.077, 1.754, 23.711], [1.144, 4.063, 15.674], [5.637, 6.668, 18.532], [7.574, 7.426, 19.049], [7.327, 8.152, 23.284], [2.075, 5.566, 22.189], [0.327, 8.153, 23.287], [0.327, 2.901, 23.286], [7.327, 6.679, 21.896], [2.996, 2.513, 15.016], [0.326, 9.403, 21.702], [2.015, 2.95, 19.933], [0.327, 1.43, 21.897], [5.578, 7.007, 23.71], [0.327, 4.153, 21.704], [6.775, 5.599, 15.875], [9.075, 9.446, 23.658], [6.96, -0.16, 15.538], [5.248, 8.521, 19.05], [10.428, 3.821, 12.03], [9.076, 1.754, 23.71], [-0.078, 7.639, 18.8], [3.827, 8.152, 23.288], [7.326, 1.429, 21.896], [9.079, 1.219, 18.406], [5.576, 5.565, 22.188], [9.874, 10.314, 14.074], [1.952, 1.953, 11.788], [7.114, 5.058, 17.916], [3.808, 5.637, 18.074], [2.076, 7.005, 23.713], [8.95, 2.665, 19.862], [5.576, 0.316, 22.186], [9.076, 7.005, 23.712], [9.133, -0.133, 20.056], [0.063, 2.627, 17.894], [3.824, 4.151, 21.705], [0.549, 9.434, 19.534], [7.326, 9.402, 21.7], [3.196, 4.423, 16.157], [3.825, 9.402, 21.703], [5.964, 7.167, 16.628], [2.074, 9.447, 23.661], [2.076, 0.316, 22.187], [0.327, 6.68, 21.897], [9.077, 0.317, 22.185], [5.576, 1.756, 23.711], [5.576, 4.197, 23.663], [7.956, 9.97, 17.915], [9.226, 1.108, 16.253], [7.326, 2.901, 23.287], [3.827, 1.429, 21.898], [5.615, 5.329, 20.068], [3.826, 6.678, 21.9], [7.324, 4.152, 21.703], [2.074, 4.196, 23.663], [7.086, 3.665, 19.538], [9.077, 5.566, 22.188], [7.192, 9.328, 19.594], [0.333, 0.046, 17.926], [2.072, 5.557, 20.023], [0.271, 3.789, 19.604], [3.658, 3.965, 19.527], [9.076, 4.195, 23.66], [2.033, 0.194, 20.098], [7.341, 1.695, 15.848], [5.577, 9.447, 23.66], [1.832, 6.63, 18.361], [9.047, 6.237, 18.286], [3.827, 2.901, 23.288], [4.386, 7.916, 10.824], [8.806, 6.231, 16.129], [7.799, 3.849, 15.14], [3.611, 0.509, 16.568], [1.323, 7.599, 11.791], [7.376, 2.275, 17.812], [9.95, 6.396, 11.857], [0.963, 6.52, 13.991], [3.386, 0.751, 11.676], [3.873, -0.174, 18.984], [6.47, 6.046, 13.793], [2.356, 8.51, 18.798], [1.03, 1.685, 16.197], [2.058, 4.572, 11.103], [5.057, 4.566, 15.425], [8.769, 9.159, 15.72], [9.967, 4.676, 14.536], [0.34, 5.226, 18.056], [6.284, 3.595, 13.308], [3.857, 0.259, 13.914], [9.027, 5.206, 19.979], [3.112, 3.198, 17.606]]}, "run_times": ["melt and quench of 2 cells with the learned potential PET-MAD, 64 runs (166 atoms): 3,061 to 6,061 s each on 4 vCPUs (AMD EPYC, Intel Xeon).", "r²SCAN relaxation, 127 runs (166 atoms): 162 to 914 s each on 16 vCPUs (AMD EPYC, Intel Xeon).", "HSE06 single point, 4 runs (166 atoms): 492 to 948 s each on 16 vCPUs (AMD EPYC, Intel Xeon)."]}